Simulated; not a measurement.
{"formula": "Sr3Al2P4", "space_group": "Pnnm", "property": "effective masses", "method": {"name": "r²SCAN+rVV10 without spin–orbit coupling or phonons, as the bare bands' conductivity masses, averaged over each edge's carriers at 300 K", "program": "The DFT code and BoltzTraP2 26.3.1", "known_error": "In our tests against HSE06 with spin–orbit coupling, r²SCAN's mean masses were 8% off for the electrons of 12 semiconductors and 13% off for the holes of nine, which were mostly too light."}, "notes": ["A carrier's mass is the harmonic mean over directions.", "The distance to the next band is the least at one k-point, among the states within 0.1 eV of the edge.", "Coordinates of k are in the reciprocal axes of the conventional cell."], "caution": "The crystal's structure or ground state is in some doubt; see the notes after the results.", "values": {"electron_mass_mₑ": 0.35, "electron_masses_by_direction_mₑ": {"along c": 0.14, "along b": 1.2, "along a": 1.5}, "electron_density_of_states_mass_mₑ": 0.62, "effective_density_of_conduction_states_at_300_K_per_cm3": 1.2e+19, "conduction_bottom_at": "Γ", "distance_to_the_next_conduction_band_eV": 0.08, "hole_mass_mₑ": 0.58, "hole_masses_by_direction_mₑ": {"along c": 0.24, "along b": 1.2, "along a": 4.7}, "hole_density_of_states_mass_mₑ": 1.6, "effective_density_of_valence_states_at_300_K_per_cm3": 4.9e+19, "valence_top_at": "near k = (0.28, 0, 0)", "distance_to_the_next_valence_band_eV": 0.0}, "structure": {"cell": {"a": 6.997, "b": 15.766, "c": 4.081}, "sites": [["Sr", "2a", 0, 0, 0], ["Sr", "4g", 0.3006, 0.2038, 0], ["Al", "4g", 0.1176, 0.421, 0], ["P", "4g", 0.2203, 0.5649, 0], ["P", "4g", 0.2718, 0.8446, 0]], "relaxed_in": "r²SCAN+rVV10", "starting_structure": "a guess, made by putting other elements into another crystal's structure, and relaxing or resizing it with learned potentials"}, "ground_state": {"method": "r²SCAN+rVV10", "program": "dft", "energy_above_hull_meV_per_atom": 29, "magnetic_order": "none"}, "notes_on_the_results": {"notes": ["The remaining notes are on the crystal's structure and ground state.", "The crystal lies 29 meV per atom above another structure of this formula, one from the Materials Project in space group C2/c.", "At its size, the gap in r²SCAN+rVV10 is typically 20 to 40% too narrow, by our tests, and can be under half the real one."]}, "run_times": {"this_property": ["r²SCAN+rVV10 single point with band energies, 6 runs (18 atoms, 24 k-points): from 9 s (bands at 36 k-points) to 22 s (bands at 320 k-points) on 16 vCPUs (AMD EPYC), summing to 93 s.", "BoltzTraP2, band interpolation and Boltzmann transport (18 atoms, 6 bands, 552 irreducible k-points): 21 s on 4 vCPUs (Intel Xeon).", "Together these used 26 vCPU-minutes."]}}